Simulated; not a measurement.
{"step": "CH3NH2* → CH2NH2* + H*", "face": "Mo(110)", "about": "Part of a network of reactions for the thermal atomic layer deposition of Mo on itself. The slab was cut from the crystal at rev-vdW-DF2's lattice (a = 3.149 Å), and is 6.7 Å thick, with its lowest 50% of atoms held. In rev-vdW-DF2's tests of this slab with Cl, CO and an adatom, a finer k-mesh than the energies' moved an energy of adsorption by up to 0.03 eV (1.5%), a wider cell (where the site was the same) by 0.02 eV (0.8%), and more held layers by 0.02 eV (0.9%), where the percentages are of those energies' mean size. ", "method": "Plane-wave PAW DFT in our DFT code. rev-vdW-DF2 made the structures and vibrations, from starts that learned potentials proposed, and r²SCAN+rVV10, optB88-vdW and RPBE are single points on those structures. optB88-vdW is close kin to rev-vdW-DF2, so their agreement shows little, and RPBE has no dispersion, so it binds large fragments too weakly. A star marks what is adsorbed. Each fragment is alone in its cell on a clean face, where a film that grows is crowded and rough. Energies are electronic, with no zero-point energy unless they say so. The slab is Mo64, with its lowest 32 atoms held, in a cell of 1.12 nm² by 25 Å, with a dipole correction. Its k-mesh is 2×2 shifted for structures and 3×3 for energies, which are extrapolated from a Gaussian smearing of 0.2 eV. Each energy had a search for lower electronic states. rev-vdW-DF2's also tested for a magnet, and the other methods have spin only where it found one. Wavenumbers are with the slab held still, so by the reduced mass the stretch of a bond to one of its atoms is too low, by up to about half where that atom is much the lighter. Reactants and products are each at their lowest found, and apart, from runs that aren't among those timed here. Free molecules and solids were relaxed in rev-vdW-DF2 too, in cells and meshes of their own, and each method has one cutoff for them and the slab. Atoms count as bonded within 1.22 times the sum of their covalent radii plus 0.1 Å, and hollows of different stacking aren't told apart.", "search": "The learned potential PET-MAD began 18 scans and 40 guesses with the bonds half made, and refined the lowest, which it also tried at 24 other places. DFT tried 3 of the lowest paths, and a lower one may exist. Moves between sites and conformers are taken to be faster than the step. One calculator jumped between all these structures, which is the likely cause of any warning on its trajectory's energy.", "known_errors": ["Against 15 barriers of small molecules on Ru, Rh, Ir and NiAl, derived from measurements (three are those of functionals that match molecular beams, one of them RPBE), the mean absolute error was 0.41 eV (46% of the mean size) in rev-vdW-DF2, 0.50 (55%) in r²SCAN+rVV10, 0.35 (39%) in optB88-vdW and 0.16 (18%) in RPBE. On average rev-vdW-DF2 put the 7 from the gas 0.56 eV (77%) too low, the 5 splittings on the surface 0.29 eV (31%) too low and the 3 recombinations 0.28 eV (22%) too high. In rev-vdW-DF2, 29 differences between them of over 0.2 eV (0.87 on average) were 58% off, and 86% had the right sign. So rev-vdW-DF2 missed our pass mark (0.2 eV and 25%, with differences under 50% off and 85% right in sign). RPBE met it. Trends between faces are barely tested. No measured case had a halogen, a precursor or a large ligand, or was on Mo or a silicide.", "A random 162 steps were searched again on PET-MAD alone, about three times as hard and from another seed. In rev-vdW-DF2 its top was over 0.1 eV lower (about 14% of a typical barrier) in 24, and that much higher in 11. Only 10 of the lower ones were converged saddles that lead to the products, and those were at most 0.5 eV lower.", "As a test of the program alone, VASP made r²SCAN+rVV10 single points on the same structures for 1099 steps of smaller fragments without spin. Its barriers differed from our DFT code's by a mean 0.004 eV (0.6% of their mean size), and by at most 0.03."], "outcome": "The top is a saddle that was converged on DFT's forces, with a negative curvature along its mode. DFT relaxations from its two sides gave the structures before and after it. Those could stop at 0.05 eV/Å, so either may be a shelf and no true minimum.", "top_above_the_reactants_eV": {"rev-vdW-DF2": 0.7, "r²SCAN+rVV10": 0.72, "optB88-vdW": 0.78, "RPBE": 0.91, "range": "0.21 eV, 27% of their mean size (0.08 eV without RPBE)"}, "top_above_the_free_molecule_eV": {"rev-vdW-DF2": -0.59, "r²SCAN+rVV10": -0.67, "optB88-vdW": -0.52, "RPBE": 0.25, "range": "0.92 eV, 181% of their mean size (0.15 eV without RPBE)", "signs": "differ, but only by RPBE's"}, "reaction_energy_eV": {"rev-vdW-DF2": -0.56, "r²SCAN+rVV10": -0.66, "optB88-vdW": -0.46, "RPBE": -0.25, "range": "0.41 eV, 85% of their mean size (0.20 eV without RPBE)", "signs": "agree"}, "rates": {"about": "By transition-state theory, at kT/h over the highest in free energy of the top and the two sides, with no tunnelling, diffusion or count of equivalent paths. Where two fragments meet, a constant is per site, and is to be multiplied by both coverages. The adsorbate's atoms vibrate harmonically on a rigid slab, with imaginary modes and those under 50 cm⁻¹ raised to that, which understates the entropy of what is loosely bound.", "°C": [200, 300, 400], "forward": {"rev-vdW-DF2_zero_point_change_to_the_top_eV": -0.18, "rev-vdW-DF2_prefactor_over_the_top_at_300_°C_per_s": "7.5e+11", "log10_rate_constant_per_s": {"rev-vdW-DF2": [6.3, 7.3, 8.0], "r²SCAN+rVV10": [6.0, 7.1, 7.8], "optB88-vdW": [5.4, 6.5, 7.4], "RPBE": [4.0, 5.4, 6.4], "range": [2.3, 1.9, 1.6], "range_without_RPBE": [0.9, 0.8, 0.6]}}, "backward": {"rev-vdW-DF2_zero_point_change_to_the_top_eV": 0.01, "rev-vdW-DF2_prefactor_over_the_top_at_300_°C_per_s": "1.2e+13", "log10_rate_constant_per_s": {"rev-vdW-DF2": [-0.5, 1.9, 3.6], "r²SCAN+rVV10": [-1.8, 0.8, 2.7], "optB88-vdW": [-0.3, 2.1, 3.7], "RPBE": [0.5, 2.8, 4.3], "range": [2.3, 2.0, 1.6], "range_without_RPBE": [1.5, 1.3, 1.0]}}, "from_the_gas": {"about": "Of an ideal gas that is trapped at every collision, and then either leaves or takes this step, on 15 sites a nm².", "collisions_per_site_and_s_at_10_Pa": [14000.0, 13000.0, 12000.0], "log10_chance_per_collision": {"rev-vdW-DF2": [0.0, 0.0, -0.1], "r²SCAN+rVV10": [0.0, 0.0, 0.0], "optB88-vdW": [0.0, 0.0, -0.2], "RPBE": [-6.2, -5.8, -5.5], "range": [6.2, 5.8, 5.5], "range_without_RPBE": [0.0, 0.0, 0.2]}}}, "in_rev-vdW-DF2": {"apart": {"CH3NH2*": "N to 1 Mo", "CH2NH2*": "C to 2 Mo; N to 1 Mo", "H*": "H to 3 Mo"}, "along_the_path": {"before": {"eV_against_the_top_on_the_structures_mesh": -0.68, "parting_C1–H4_Å": 1.1, "bonded": "N to 1 Mo"}, "top": {"eV_against_the_top_on_the_structures_mesh": 0.0, "parting_C1–H4_Å": 1.51, "bonded": "C to 1 Mo; H to 2 Mo; N to 1 Mo"}, "after": {"eV_against_the_top_on_the_structures_mesh": -1.2, "parting_C1–H4_Å": 3.26, "bonded": "C to 3 Mo; H to 3 Mo; N to 1 Mo"}}, "at_the_top": {"bonds_to_the_slab_Å": {"C1–Mo(s)": [2.39], "H4–Mo(s)": [1.83, 2.14], "N5–Mo(s)": [2.27]}, "own_bonds_Å": {"C1–H2": 1.1, "C1–H3": 1.1, "C1–N5": 1.48, "N5–H6": 1.03, "N5–H7": 1.03}, "bader_charge_e": -0.31, "bader_charges_e": {"C1": 0.08, "H2": 0.03, "H3": 0.04, "H4": -0.16, "N5": -1.05, "H6": 0.38, "H7": 0.38}, "work_function_eV": {"clean": 4.84, "with_it": 4.08}, "d_band_centre_of_the_bonded_atoms_when_clean_eV": -0.21, "largest_move_of_a_slab_atom_Å": 0.12, "wavenumbers_cm-1": "1039i 114 143 168 328 386 479 615 713 936 965 1007 1132 1253 1386 1543 1619 2939 3000 3327 3406", "structure_Å": "C1 0.00 0.00 2.38; H2 0.38 0.61 3.21; H3 0.38 -1.03 2.50; H4 0.41 1.12 1.45; N5 -1.47 -0.01 2.30; H6 -1.88 -0.80 2.81; H7 -1.88 0.85 2.68; Mo(s) 0.75 -0.07 0.11; Mo(s) -0.20 2.53 -0.03; Mo(s) -2.05 -0.07 0.10"}}, "notes": ["No barrier was sought between the gas and its adsorbed state."], "run_times": ["a search for a fragment's poses with the learned potential PET-MAD (71 atoms): 87 s on 16 vCPUs (AMD EPYC).", "a search for a step's saddles with the learned potential PET-MAD (71 atoms): 619 s on 16 vCPUs (AMD EPYC).", "rev-vdW-DF2 search for a saddle and its ends in our DFT code, with the learned potential PET-MAD choosing the steps (71 atoms): 692 s on 16 vCPUs (AMD EPYC).", "rev-vdW-DF2 relaxation of a slab in our DFT code (64 atoms): 29 s on 16 vCPUs (AMD EPYC).", "rev-vdW-DF2 single point on a slab in our DFT code, with a search for lower electronic states, 3 runs (64 to 71 atoms): 20 to 281 s each on 16 vCPUs (AMD EPYC).", "r²SCAN+rVV10 single point on a slab in our DFT code, with a search for lower electronic states, 2 runs (64 to 71 atoms): 127 to 166 s each on 16 vCPUs (AMD EPYC).", "optB88-vdW single point on a slab in our DFT code, with a search for lower electronic states, 2 runs (64 to 71 atoms): 41 to 47 s each on 16 vCPUs (AMD EPYC).", "RPBE single point on a slab in our DFT code, with a search for lower electronic states, 2 runs (64 to 71 atoms): 40 to 45 s each on 16 vCPUs (AMD EPYC).", "rev-vdW-DF2 force constants of an adsorbate by finite differences in our DFT code, 2 runs (71 atoms): 207 to 575 s each on 16 vCPUs (AMD EPYC)."]}